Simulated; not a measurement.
{"formula": "Rb4Na2BiSb", "space_group": "P-6m2", "property": "Bader charges", "method": {"name": "r²SCAN+rVV10, with Bader's analysis of the density", "program": "our DFT code", "known_error": "In our tests on over 100 crystals, our DFT code's and VASP's mean charges of an element differed by 0.01 e in the median, and by about 0.3 e at most, in perchlorates, where our DFT code's match a calculation with all the electrons."}, "notes": ["A Bader charge is not an oxidation state: in a salt it's usually smaller, and in an alloy it also counts how the atoms share the space.", "Our own script averages the atoms' charges, and gives any maximum of the density on a bond between two like atoms of a non-metal or metalloid to those atoms.", "The values leave out spin–orbit coupling.", "The remaining notes are on the crystal's structure and ground state.", "The ground state's two gaps alone don't show whether spin–orbit coupling has inverted the bands.", "Without spin–orbit coupling, the gap in r²SCAN+rVV10 of a compound of Pb, Bi or Po can be far wider than the real one, as it is in PbTe and Bi₂Te₃.", "With spin–orbit coupling a gap in r²SCAN+rVV10 is usually too narrow, unless the bands are inverted, so it needn't be nearer the real one than the gap without."], "structure": {"cell": {"a": 5.735, "c": 11.642}, "sites": [["Rb", "2g", 0, 0, 0.3378], ["Rb", "2h", "1/3", "2/3", 0.1667], ["Na", "1e", "2/3", "1/3", 0], ["Na", "1f", "2/3", "1/3", 0.5], ["Bi", "1a", 0, 0, 0], ["Sb", "1d", "1/3", "2/3", 0.5]], "relaxed_in": "r²SCAN+rVV10", "starting_structure": "a calculated one from the Open Quantum Materials Database"}, "values": {"mean_charges_e": {"Rb": 0.67, "Na": 0.75, "Bi": -2.07, "Sb": -2.11}, "mean_basin_volumes_Å3": {"Rb": 34.2, "Na": 14.8, "Bi": 82.3, "Sb": 79.8}}, "ground_state": {"method": "r²SCAN+rVV10", "program": "our DFT code", "energy_above_hull_meV_per_atom": 1, "magnetic_order": "none"}, "run_times": {"this_property": ["Our DFT code, r²SCAN+rVV10 single point with Bader charges (8 atoms, 196 k-points): 33 s on 4 vCPUs (Intel Xeon)."]}}